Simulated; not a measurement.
{"material": "amorphous SiO₂/largely crystalline HfO₂ with an oxide layer of 50% B and 50% Ra", "family": "dipole layers between amorphous silica and largely crystalline hafnia", "design": {"dopant": "Ra", "codopant": "B", "share": 50}, "added_cations_1e14_per_cm2": {"B": 3.63, "Ra": 3.63}, "method": "Learned potentials made this structure. NEP89 quenched the two films, and PET-MAD relaxed them, and then, with every mass set to 25 u, melted the middle of the stack at 5000 K, held it at 3200 K for 4.5 ps, cooled it to 1400 K in 9 ps and then to 100 K, and relaxed it. r²SCAN at 500 eV (PAW, Γ point, dipole correction) then relaxed it for up to 12 steps, towards 0.12 eV/Å. Atoms tagged 0 stayed where the potentials put them, and those tagged 2 moved as one body. The undoped stacks' and crystalline oxides' values were calculated beforehand in the DFT code, with the same PAW files. A threshold shift is the vacuum step of a blank, which is the same stack with a layer of HfO₂, less this stack's.", "check_against_measurements": "This method missed its check: for six elements, differences between mean shifts were 0.32 V off, where 0.25 was allowed and predicting no change gives 0.44. That supports a large change's direction, and not its size. The other quantities are unchecked. No measured shift was compared for B. No measured shift was compared for Ra.", "limits": "There is no silicon channel, gate metal or fixed charge, and the layer was put at the interface by hand. The potentials have no explicit long-range electrostatics. PET-MAD's energies favour large dipoles more than r²SCAN's do, so it probably exaggerates differences between layers. The slab's free faces can set its gap. The melt's height is fixed by an assumed volume for each oxide, which the added thickness mostly repeats.", "note": "This is one small glass. Its step scatters from glass to glass by 0.6 to 1.2 V, depending on the layer, so only the mean of many is a prediction. A state's shares are as the DFT code divides it among the atoms, and another division would give other shares.", "zero_of_the_shifts": "The blank only adds HfO₂ to HfO₂, which should shift nothing, yet its vacuum step lies 0.26 ± 0.05 V from that of the stack with no layer, for an unknown cause. So the zero of these shifts is unsure by about that much, and those from the blank were mostly more negative than the measured ones.", "threshold_shift_of_all_cells_V": {"mean": -0.933, "standard_error": 0.08, "cells": 128, "mean_from_the_stack_with_no_layer": -0.669}, "r2SCAN": {"vacuum_step_hafnia_less_silica_eV": -0.734, "slab_gap_eV": 4.286, "highest_filled_state_shares": {"Si": 0.04, "O": 0.93, "Hf": 0.0, "Ra": 0.02, "B": 0.0}, "lowest_empty_state_shares": {"Si": 0.04, "O": 0.59, "Hf": 0.11, "Ra": 0.23, "B": 0.03}, "threshold_shift_V": -0.662, "largest_force_left_eV_per_angstrom": 0.107, "dopants": {"B": {"effective_coordination_number": 2.94, "oxygen_bond_angstrom": 1.373, "share_of_its_oxygens_on_Si": 0.0, "share_of_its_oxygens_on_Hf": 0.92}, "Ra": {"effective_coordination_number": 5.64, "oxygen_bond_angstrom": 2.762, "share_of_its_oxygens_on_Si": 0.23, "share_of_its_oxygens_on_Hf": 0.73}}, "Si_O_Si_bridges": 47, "oxygens_on_one_Si": 2, "O_O_bonds": 0}, "structure_from_the_learned_potentials": {"cell_angstrom": [10.5, 10.5, 29.0], "elements": "Si O O Si O O O O O O O O O O Si O O O O Si O Si O Si O O O Si O O Si O Si Si O O O O O Si O O Si Si Si Si Si O O O O O O Si Si O O O Si Si Si Si O O O O O O Si Si O O O O Hf O O Hf Hf O O Hf O O O O O Hf Hf O O Hf Hf O O Hf O O O O O Hf O O O Hf Hf Hf O O Hf O O O Hf O O O O O O O O Hf O Hf Hf Hf Hf O O O O O O O O Hf Hf Hf Hf O O O O O Ra B O O O O O B Ra O O Ra O Ra B B", "tags": "100111110011010010000000101011011001100100010100000110010011110011111001221221222221111112221121211121212221121212221122112211212111221212221111111111111111111111", "positions_angstrom": [[5.576, 5.112, 9.741], [6.033, 1.217, 6.174], [3.886, 8.082, 8.49], [4.48, 3.92, 12.192], [1.166, 1.227, 11.801], [0.648, 6.373, 11.768], [10.298, 0.256, 9.728], [7.045, 4.575, 10.144], [4.447, 2.524, 7.901], [1.002, 2.716, 5.138], [3.078, 3.028, 12.348], [7.73, 2.111, 11.158], [8.086, 0.843, 7.86], [1.431, 7.807, 9.59], [3.244, 1.565, 8.431], [6.092, 9.52, 7.707], [1.134, 3.782, 11.026], [9.304, 9.105, 7.909], [6.905, 5.936, 5.903], [1.547, 9.244, 5.741], [5.449, 5.414, 8.153], [9.769, 4.477, 8.37], [0.288, 3.91, 7.27], [2.596, 6.413, 5.864], [6.637, 10.374, 12.32], [10.462, 9.365, 5.462], [7.874, 10.123, 10.077], [6.982, 0.121, 6.877], [5.359, 8.063, 12.514], [4.609, 4.063, 10.544], [2.14, 1.703, 5.752], [9.197, 4.404, 11.57], [4.434, 6.882, 11.824], [4.805, 9.402, 8.678], [7.857, 9.764, 5.808], [9.052, 3.27, 9.191], [2.981, 7.556, 11.645], [8.753, 5.523, 7.68], [1.642, 5.239, 5.266], [2.031, 2.475, 11.235], [5.622, 3.816, 6.002], [9.032, 7.354, 5.846], [8.516, 5.862, 6.116], [7.85, 0.504, 11.444], [4.952, 2.414, 6.35], [0.156, 0.051, 11.333], [9.152, 8.893, 6.274], [4.192, 6.049, 5.845], [2.104, 0.169, 5.2], [2.278, 7.878, 5.159], [9.487, 4.816, 5.255], [2.765, 1.962, 9.902], [0.768, 9.089, 11.706], [5.515, 5.344, 6.518], [2.284, 7.912, 8.242], [5.19, 9.503, 10.249], [2.138, 6.531, 7.419], [2.01, 1.713, 7.388], [8.943, 10.36, 8.872], [1.44, 7.707, 11.191], [0.114, 5.017, 11.015], [8.208, 3.546, 10.565], [3.814, 0.082, 8.268], [1.738, 9.137, 7.345], [10.489, 5.424, 9.468], [9.268, 0.206, 12.184], [5.239, 6.529, 10.468], [4.003, 10.34, 12.549], [5.209, 9.638, 11.864], [0.465, 4.179, 5.68], [3.65, 2.209, 5.403], [7.66, 4.289, 15.847], [7.422, 10.105, 23.796], [2.174, 3.094, 23.813], [7.691, 8.35, 19.609], [2.174, 10.099, 23.801], [4.617, 6.591, 23.862], [2.379, 8.511, 19.815], [6.046, 3.094, 22.322], [9.861, 3.098, 23.859], [7.421, 3.102, 23.789], [0.801, 10.1, 22.33], [9.863, 6.602, 23.853], [5.472, 10.22, 16.354], [8.773, 10.078, 19.452], [6.29, 1.31, 18.422], [6.342, 10.021, 20.188], [8.356, 2.377, 15.955], [7.764, 4.799, 19.794], [2.174, 6.602, 23.812], [4.617, 3.089, 23.857], [0.803, 3.101, 22.338], [2.529, 4.878, 19.74], [8.901, 3.041, 20.013], [10.186, 4.849, 22.044], [5.028, 10.165, 18.526], [2.21, 8.347, 21.85], [3.59, 3.1, 20.058], [1.066, 1.598, 18.214], [6.323, 1.93, 15.852], [7.458, 8.349, 21.845], [10.235, 6.541, 18.648], [10.185, 8.35, 22.038], [3.565, 6.742, 19.554], [2.213, 4.852, 21.857], [8.716, 8.35, 23.427], [3.466, 1.342, 23.435], [7.802, 1.28, 19.737], [1.104, 10.051, 20.116], [7.46, 4.857, 21.84], [5.013, 2.964, 18.658], [4.617, 10.092, 23.86], [9.147, 4.92, 18.27], [9.863, 10.1, 23.852], [8.713, 1.349, 23.424], [7.457, 1.35, 21.838], [1.187, 4.904, 18.228], [1.408, 7.657, 17.656], [10.185, 1.353, 22.04], [4.93, 1.343, 22.038], [8.834, 6.628, 20.132], [3.175, 9.106, 17.865], [4.935, 4.846, 22.047], [3.466, 8.341, 23.435], [6.314, 3.192, 20.204], [5.13, 6.412, 18.254], [8.713, 4.849, 23.427], [2.365, 1.34, 19.715], [6.047, 10.095, 22.327], [9.966, 1.575, 14.992], [6.52, 4.504, 18.005], [3.616, 7.092, 16.712], [2.21, 1.354, 21.85], [4.934, 8.343, 22.044], [1.085, 6.694, 20.201], [7.423, 6.601, 23.806], [8.807, 1.908, 17.801], [0.804, 6.6, 22.335], [6.052, 6.596, 22.332], [3.469, 4.843, 23.44], [10.366, 3.203, 18.512], [6.284, 6.374, 19.983], [8.947, 7.9, 17.923], [10.351, 3.45, 16.284], [4.226, 5.521, 12.706], [6.042, 8.308, 18.251], [6.781, 8.199, 15.041], [2.737, 7.931, 17.298], [1.73, 2.471, 15.17], [5.471, 3.209, 13.157], [6.123, 6.071, 16.379], [3.935, 4.64, 18.06], [3.806, 1.383, 18.18], [6.511, 0.586, 16.1], [10.315, 10.084, 17.169], [1.099, 3.192, 20.206], [3.666, 10.095, 20.065], [2.292, 4.981, 15.662], [7.807, 0.154, 15.908], [4.009, 1.388, 14.465], [6.829, 4.933, 16.653], [0.423, 2.472, 15.44]]}, "structure_after_r2SCAN": {"cell_angstrom": [10.5, 10.5, 29.0], "elements": "Si O O Si O O O O O O O O O O Si O O O O Si O Si O Si O O O Si O O Si O Si Si O O O O O Si O O Si Si Si Si Si O O O O O O Si Si O O O Si Si Si Si O O O O O O Si Si O O O O Hf O O Hf Hf O O Hf O O O O O Hf Hf O O Hf Hf O O Hf O O O O O Hf O O O Hf Hf Hf O O Hf O O O Hf O O O O O O O O Hf O Hf Hf Hf Hf O O O O O O O O Hf Hf Hf Hf O O O O O Ra B O O O O O B Ra O O Ra O Ra B B", "tags": "100111110011010010000000101011011001100100010100000110010011110011111001221221222221111112221121211121212221121212221122112211212111221212221111111111111111111111", "positions_angstrom": [[5.6, 5.159, 9.733], [6.033, 1.217, 6.174], [3.886, 8.082, 8.49], [4.534, 3.973, 12.085], [1.179, 1.244, 11.784], [0.629, 6.404, 11.736], [10.296, 0.27, 9.723], [7.058, 4.599, 10.143], [4.447, 2.524, 7.901], [1.002, 2.716, 5.138], [3.272, 2.93, 12.292], [7.742, 2.11, 11.12], [8.086, 0.843, 7.86], [1.417, 7.824, 9.577], [3.244, 1.565, 8.431], [6.092, 9.52, 7.707], [1.249, 3.825, 11.15], [9.304, 9.105, 7.909], [6.905, 5.936, 5.903], [1.547, 9.244, 5.741], [5.449, 5.414, 8.153], [9.769, 4.477, 8.37], [0.288, 3.91, 7.27], [2.596, 6.413, 5.864], [6.646, 10.405, 12.321], [10.462, 9.365, 5.462], [7.886, 10.107, 10.076], [6.982, 0.121, 6.877], [5.351, 8.116, 12.51], [4.569, 4.131, 10.441], [2.14, 1.703, 5.752], [9.242, 4.376, 11.558], [4.457, 6.941, 11.797], [4.805, 9.402, 8.678], [7.857, 9.764, 5.808], [9.034, 3.276, 9.175], [2.982, 7.599, 11.624], [8.753, 5.523, 7.68], [1.642, 5.239, 5.266], [2.11, 2.468, 11.277], [5.622, 3.816, 6.002], [9.032, 7.354, 5.846], [8.516, 5.862, 6.116], [7.852, 0.517, 11.423], [4.952, 2.414, 6.35], [0.173, 0.079, 11.327], [9.152, 8.893, 6.274], [4.192, 6.049, 5.845], [2.104, 0.169, 5.2], [2.278, 7.878, 5.159], [9.487, 4.816, 5.255], [2.743, 1.969, 9.883], [0.748, 9.097, 11.705], [5.515, 5.344, 6.518], [2.284, 7.912, 8.242], [5.186, 9.536, 10.248], [2.138, 6.531, 7.419], [2.01, 1.713, 7.388], [8.947, 10.361, 8.871], [1.438, 7.723, 11.176], [0.167, 4.996, 11.032], [8.212, 3.561, 10.565], [3.814, 0.082, 8.268], [1.738, 9.137, 7.345], [10.546, 5.364, 9.47], [9.272, 0.22, 12.179], [5.288, 6.582, 10.455], [4.011, 10.431, 12.561], [5.179, 9.675, 11.876], [0.465, 4.179, 5.68], [3.65, 2.209, 5.403], [8.64, 4.921, 15.564], [8.445, 10.719, 23.533], [3.197, 3.708, 23.55], [8.69, 8.953, 19.339], [3.197, 10.713, 23.538], [5.64, 7.205, 23.6], [3.354, 9.128, 19.55], [7.069, 3.708, 22.059], [10.884, 3.712, 23.596], [8.444, 3.716, 23.527], [1.824, 10.714, 22.067], [10.886, 7.215, 23.59], [6.431, 10.867, 16.145], [9.772, 10.676, 19.21], [7.278, 1.887, 18.22], [7.348, 10.6, 19.943], [9.3, 3.002, 15.73], [8.759, 5.408, 19.528], [3.197, 7.215, 23.549], [5.64, 3.703, 23.594], [1.826, 3.714, 22.076], [3.541, 5.484, 19.468], [9.913, 3.663, 19.783], [11.21, 5.463, 21.781], [6.018, 10.759, 18.292], [3.233, 8.961, 21.587], [4.604, 3.704, 19.777], [2.041, 2.204, 17.961], [7.182, 2.649, 15.747], [8.481, 8.962, 21.582], [11.218, 7.156, 18.389], [11.208, 8.964, 21.775], [4.561, 7.371, 19.288], [3.236, 5.466, 21.594], [9.739, 8.963, 23.164], [4.489, 1.956, 23.172], [8.82, 1.888, 19.478], [2.098, 10.668, 19.865], [8.483, 5.471, 21.578], [6.025, 3.562, 18.364], [5.64, 10.706, 23.597], [10.129, 5.538, 18.022], [10.886, 10.713, 23.59], [9.736, 1.963, 23.161], [8.48, 1.964, 21.575], [2.168, 5.51, 18.002], [2.391, 8.276, 17.375], [11.208, 1.966, 21.777], [5.953, 1.956, 21.775], [9.845, 7.25, 19.882], [4.123, 9.766, 17.603], [5.958, 5.459, 21.784], [4.489, 8.955, 23.172], [7.316, 3.814, 19.932], [6.121, 7.032, 17.985], [9.736, 5.463, 23.164], [3.36, 1.953, 19.437], [7.071, 10.709, 22.064], [10.934, 2.213, 14.755], [7.524, 5.119, 17.733], [4.638, 7.757, 16.474], [3.233, 1.968, 21.587], [5.957, 8.957, 21.782], [2.082, 7.32, 19.942], [8.446, 7.214, 23.543], [9.768, 2.52, 17.579], [1.827, 7.214, 22.072], [7.075, 7.209, 22.069], [4.492, 5.456, 23.177], [11.355, 3.809, 18.264], [7.293, 6.997, 19.719], [9.915, 8.494, 17.645], [11.254, 4.076, 16.077], [4.184, 5.556, 12.625], [7.037, 8.919, 17.966], [7.646, 8.869, 14.878], [3.726, 8.567, 17.048], [2.68, 3.13, 15.046], [5.74, 3.441, 12.911], [7.08, 6.672, 16.105], [4.936, 5.262, 17.81], [4.796, 1.987, 17.915], [7.412, 1.3, 15.884], [11.252, 10.694, 16.893], [2.118, 3.8, 19.951], [4.66, 10.694, 19.822], [3.283, 5.622, 15.494], [8.698, 0.89, 15.586], [4.65, 1.609, 14.449], [7.805, 5.549, 16.377], [1.369, 3.115, 15.247]]}, "run_times": ["melt and quench of 2 cells with the learned potential PET-MAD, 64 runs (162 atoms): 3,363 to 5,382 s each on 4 vCPUs (AMD EPYC).", "r²SCAN relaxation, 128 runs (162 atoms): 277 to 1,927 s each on 16 vCPUs (AMD EPYC, Intel Xeon).", "HSE06 single point, 4 runs (162 atoms): 402 to 919 s each on 16 vCPUs (AMD EPYC, Intel Xeon)."]}